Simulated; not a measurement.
{"formula": "NaCaBiF6", "space_group": "P3", "property": "band gap", "method": {"name": "HSE06, without phonons or spin–orbit coupling, but for the values that name the coupling", "program": "dft", "known_error": "In our tests on 56 compounds of Tl, Pb or Bi, HSE06 without spin–orbit coupling missed the measured gap by 0.5 eV on average, and was usually too wide."}, "notes": ["The change that spin–orbit coupling makes to the gap is from HSE06 made self-consistent with it.", "In our tests on 16 gaps under 4 eV, HSE06 with the coupling was 0.2 eV narrower than measured on average, and it can be 1 eV narrower in an ionic crystal."], "values": {"band_gap_eV": 6.51, "gap_type": "indirect", "valence_top_at": "A", "conduction_bottom_at": "M", "least_direct_gap_eV": 6.98, "least_direct_gap_at": "M", "band_gap_with_spin_orbit_eV": 5.36, "least_direct_gap_with_spin_orbit_eV": 5.78}, "structure": {"cell": {"a": 6.03, "c": 3.659}, "sites": [["Na", "1a", 0, 0, 0], ["Ca", "1b", "1/3", "2/3", 0.2523], ["Bi", "1c", "2/3", "1/3", 0.7309], ["F", "3d", 0.0817, 0.6942, 0.7483], ["F", "3d", 0.3884, 0.084, 0.2428]], "relaxed_in": "r²SCAN", "starting_structure": "a calculated one, made by putting other elements into a structure from the Materials Project or the Crystallography Open Database and relaxing it with the learned potential PET-OMat"}, "ground_state": {"method": "r²SCAN", "program": "dft", "energy_above_hull_meV_per_atom": 0, "band_gap_eV": 5.59, "band_gap_with_spin_orbit_eV": 4.45, "magnetic_order": "none"}, "run_times": {"this_property": ["HSE06 single point with band energies, 2 runs (9 atoms): 14 s (45 k-points, bands at 4 k-points) and 18 s (36 k-points, bands at 1 k-point) on 16 vCPUs (AMD EPYC).", "HSE06+SOC single point with band energies (9 atoms, 36 k-points, bands at 1 k-point): 61 s on 16 vCPUs (AMD EPYC).", "Together these used 25 vCPU-minutes."]}}